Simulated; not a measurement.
{"formula": "Li2GeO3", "space_group": "Cmc2_1", "property": "relaxed structure and ground state", "method": {"name": "LAK", "program": "VASP 6.6.1", "in_general": "The crystal is relaxed with density functional theory in VASP, a plane-wave PAW code, using LAK, a meta-GGA functional, with spin. DFT starts from a learned potential's guess (PET-MAD or PET-OMat) where that lies near the starting structure, and from the starting structure too where the guess goes far. A few collinear magnetic orders are tried wherever a moment survives, and the relaxation keeps the starting symmetry unless such an order lowers it. All this is at 0 K, for perfectly ordered crystals, without zero-point energy, spin–orbit coupling, a Hubbard U or long-range dispersion forces. VASP gives the energies, forces and stresses, and our own optimiser moves the atoms and the cell, with the stress corrected for the finite cutoff."}, "values": {"volume_Å3_per_atom": 10.75, "density_g_per_cm3": 3.46, "formation_energy_eV_per_atom": -2.148, "band_gap_eV": 4.45, "least_direct_gap_eV": 4.55, "magnetic_order": "none"}, "structure": {"cell": {"a": 9.603, "b": 5.478, "c": 4.903}, "sites": [["Li", "8b", 0.1755, 0.1577, 0], ["Ge", "4a", 0, 0.3207, 0.4894], ["O", "4a", 0, 0.3656, 0.8588], ["O", "8b", 0.1539, 0.1804, 0.3944]], "relaxed_in": "LAK", "starting_structure": "a measured one from the Crystallography Open Database", "before_relaxation": {"space_group": "Cmc2_1", "cell": {"a": 9.634, "b": 5.481, "c": 4.843}, "sites": [["Li", "8b", 0.1758, 0.156, 0], ["Ge", "4a", 0, 0.3218, 0.4847], ["O", "4a", 0, 0.3685, 0.855], ["O", "8b", 0.1522, 0.1827, 0.3933]]}}, "measured": ["Measured at an unlisted temperature: a = 9.634 Å, b = 5.481 Å and c = 4.843 Å (Zeitschrift für Kristallographie 154, 77, 1981; COD 8103600). The relaxed volume is 0.9% larger. In the measured cell, the relaxed fractional coordinates put every atom within 0.03 Å of its measured place."], "notes_on_the_results": {"notes": ["Relaxed Li₂GeO₃: space group Cmc2_1, 12 atoms in the primitive cell, 10.75 Å³ per atom, 3.46 g/cm³", "Neighbours: Li has 4 O (2 at 1.93, 1 at 1.95 and 1 at 2.15 Å) [LiO₄ tetrahedron, uneven bonds, angles 102 to 117°]. Ge has 4 O (2 at 1.73 and 2 at 1.83 Å) [GeO₄ tetrahedron, angles 103 to 117°]. O1 has 2 Ge at 1.83 Å (118° apart) and 2 Li at 2.15 Å. O2 has 1 Ge at 1.73 Å and 3 Li (2 at 1.93 and 1 at 1.95 Å). The shortest Li–Li distance is 3.00 Å, Li–Ge 3.06 Å and Ge–Ge 3.14 Å.", "Formation energy: −2.148 eV per atom, from bcc Li (space group Im-3m), Ge (space group Fd-3m) and O₂ molecules.", "Magnetism: no moments survive from a start with parallel spins.", "Band gap (LAK): 4.45 eV, indirect, from a point near k = (0, 0, 0.48) to Γ. The least direct gap is 4.55 eV, at Γ. Here k is in the reciprocal axes of the conventional cell."]}, "run_times": {"this_calculation": ["VASP, LAK single point, 2 runs (12 atoms): 4.0 min (48 k-points, spin-polarised, light settings) and 4.0 min (144 k-points) on 4 vCPUs (AMD EPYC).", "The learned potential PET-OMat, finite-difference Hessian to precondition DFT's relaxation (12 atoms): 10 s on 4 vCPUs (AMD EPYC).", "VASP, LAK relaxation (12 atoms, 48 k-points, 5 steps): 8.8 min on 4 vCPUs (AMD EPYC).", "VASP, LAK single point with band energies (12 atoms, 72 k-points, bands at 118 k-points): 8.8 min on 4 vCPUs (AMD EPYC).", "Together these used 1.7 vCPU-hours."]}}